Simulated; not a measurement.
{"formula": "Mg2ZnO3", "space_group": "Cmc2_1", "property": "point defect", "of": {"defect": "interstitial H"}, "method": {"name": "HSE06 supercell at one k-point, with the atoms held where r²SCAN left them after a search in PBEsol, and corrected for its size", "program": "VASP 6.6.1, with our DFT code for the band gap and the permittivities, and pydefect 0.10.1 for the correction", "known_error": "Hydrogen's levels were 0.09 eV from measured ones on average in eight semiconductors, though in wide gaps it came out deep where a shallow state is also seen."}, "notes": ["Charges from +1 to −1 were calculated, in a supercell of 72 atoms whose images lie 9.8 Å apart. There, at one mean-value k-point, away from Γ, VASP relaxed twelve defect structures with PBEsol, and then, with r²SCAN, the best at each charge that the defect held. A relaxation stops, often at its first step in the second functional, once it is predicted to gain under 4 meV more in the first or 8 meV in the second, and that gain is counted. One that runs out of steps may have up to 50 meV left. The size correction (after Kumagai and Oba) uses a static permittivity of 6.1 to 7.3 by axis.", "Only its likeliest places were calculated, so a lower one may have been missed. Only the nearest neighbours are listed, so longer bonds may be left out.", "The remaining notes are on the crystal's structure and ground state.", "The gap in r²SCAN is typically 20 to 30% too narrow, by our tests."], "caution": "Some of these results are doubtful; see the notes after them.", "structure": {"cell": {"a": 9.781, "b": 5.645, "c": 5.131}, "sites": [["Mg", "8b", 0.1663, 0.168, 0], ["Zn", "4a", 0, 0.3324, 0.4979], ["O", "4a", 0, 0.3329, 0.8865], ["O", "8b", 0.1677, 0.1648, 0.3856]], "relaxed_in": "r²SCAN", "starting_structure": "a calculated one from the Alexandria database"}, "values": {"host_band_gap_eV": 4.3, "stable_charges": [1, -1], "transition_levels": [{"charges": "+1/-1", "above_valence_band_eV": 3.89, "below_conduction_band_eV": 0.4}]}, "ground_state": {"method": "r²SCAN", "program": "our DFT code", "energy_above_hull_meV_per_atom": 72, "magnetic_order": "none"}, "notes_on_the_results": {"notes": ["VASP then ran HSE06 on three of the defect's structures and on the perfect cell, with the atoms held. Those are the states that were stable in r²SCAN or might become so, and the hybrid hasn't tested any other charge. The valence-band top is the perfect cell's highest level, moved by r²SCAN's step from its k-point to the true top, and the gap of 4.3 eV is HSE06's by our DFT code.", "As the Fermi level rises through the gap, the defect's charge goes from +1 to −1. (+1/−1) lies 3.89 eV above the valence-band top and 0.40 eV below the conduction-band bottom. It takes more than one electron at once (negative U), and there the charge 0 lies 0.29 eV higher by a hydrogen-like estimate.", "Counting from the valence-band top, the study from r²SCAN's energies, in the same gap, has (+1/−1) at 3.80 eV.", "At a charge of +1, it has 1 O at 0.97 Å. At a charge of −1, it has 1 Zn at 1.76 Å and 2 Mg at 1.94 Å.", "HSE06 often makes so wide a gap too narrow, by a few tenths of an eV or, in the widest, by over 2 eV, so levels may lie further from one edge or both than is given, and one just inside the true gap may be missed.", "The remaining notes are on the crystal's structure and ground state.", "Another structure of this formula, one from the Materials Project in space group P-3m1, lies 38 meV per atom below the crystal."]}, "run_times": {"this_property": ["Our DFT code, r²SCAN single point (12 atoms, 72 k-points): 8 s on 4 vCPUs (AMD EPYC).", "Our DFT code, HSE06 single point (12 atoms, 36 k-points): 18 s on 16 vCPUs (AMD EPYC).", "Our DFT code, r²SCAN single point with band energies (12 atoms, 150 k-points, bands at 4 k-points): 12 s on 4 vCPUs (AMD EPYC).", "Our DFT code, r²SCAN DFPT Γ-point phonons, permittivity and Born charges with their ground state (12 atoms, 72 k-points, further k-points of its own for the field's response): 24 s on 16 vCPUs (AMD EPYC).", "pydefect, finite-size charge corrections, 14 runs: 2 to 3 s each on 4 vCPUs, summing to 30 s.", "Its runs, timed or not, include those on the perfect crystal, and the semilocal search for the defect's structures."]}}